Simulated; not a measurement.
{"subject": "A step of wet etching: the Si–H bond of Si(SiH₃)F₂–H, attacked in water by NH₂O⁻, with 3 further water molecules", "context": "The cluster is a free molecule that stands for one site of silicon, with no lattice to hold it. The etchant is met in alkalis with hydroxylamine. Clusters and etchants are crossed systematically, so this needn't be a workable etch, and one step's rate isn't a film's etch rate.", "cluster_smiles": "F[Si:1](F)([SiH3])[H:2]", "etchant_smiles": "[O-:3]N", "numbered_atoms": "1 is the centre, 2 leaves it, and 3 or an atom like it attacks. Protons on N, O, S and halogens are free to move, so the names are of the starting forms.", "total_charge": -1, "method": {"search": "A learned potential (OrbMol-v2), with a correction for the solvent that we fitted to DFT, searched at random for the complexes, intermediates and saddles, with protons passing directly or by way of the other molecules. It kept only paths on which the named etchant breaks the named bond, though a water may bind the centre too, and which leave the cluster's other bonds whole. So an attack by another of the molecules, on another bond or on a capping group may be faster. Most of that search ran on a quicker network that we taught to copy the potential, which then refined the lowest. All structures are closed shells, so no path by way of radicals, or of the solid's own electrons and holes, was searched.", "structures_and_vibrations": "B3LYP-D4 in PySCF, in a C-PCM continuum of water with SMD's radii (but at least 2 Å for metals), then converged the lowest candidates, followed each saddle downhill to both its ends by relaxations in short steps, and gave the vibrations, by differences of its forces. Its basis is def2-SVP on H to F, and def2-TZVP on heavier atoms without the main groups' f functions, with diffuse functions on N, chalcogens and halogens. Every structure, vibration and energy here is from DFT or beyond. ", "energies": "Final energies are single points by PySCF, in the def2-TZVPD basis with density fitting, in SMD's continuum of water at 25 °C, with SMD18's radii for Br and I and at least 2 Å for each metal. Elements past Kr have def2's scalar-relativistic core potentials, and there is no other relativity, no spin–orbit coupling and no counterpoise correction. The second continuum is C-PCM, with 1.2 times the van der Waals radii (1.32 Å for H, and at least 2.4 Å for metals) and no surface tensions. The values in a vacuum are on the same structures. There most ions with two or more negative charges don't bind their last electrons, which only the basis holds in. CCSD(T) is a composite estimate of its basis limit in a vacuum, with ωB97M-V's solvation energy added: Hartree–Fock in quadruple zeta, MP2's correlation extrapolated from triple and quadruple zeta (both by PySCF), and Psi4's DLPNO-CCSD(T) less its local MP2 in triple zeta, with its normal cut-offs, but for a tight one on pairs and looser ones on triples. The bases are jun-cc-pV(n+d)Z for H, B to F and Al to Cl, cc-pwCVnZ for the d block, and aug-cc-pwCVnZ less its highest diffuse shell for the heavier p block, with core potentials from Cu on. The d block's outer cores and the heavier p block's d shells are correlated, and other cores are frozen. On 14 small reactions of ours, the local approximation was 0.014 eV (0.6% of their mean size) from canonical CCSD(T) on average, and at most 0.04 eV (3%), and bound every complex a little too weakly.", "charges_and_bond_orders": "Charges, Wiberg's bond orders (both in intrinsic atomic orbitals) and frontier levels are ωB97M-V's in SMD. Atoms are numbered by their lines in that point's own structure, and angles are in degrees.", "free_energies": "A free energy adds to each method's energy the zero-point and thermal terms of a rigid rotor and harmonic oscillator, with Grimme's free-rotor entropy for soft modes, at 1 mol/L. Each state is the lowest arrangement that was found for it, with no symmetry number or entropy of conformers, so values are for one bond. Changes of conformer and of hydrogen bonds, the moves of protons away from an intermediate's centre or within the reactants' and products' complexes, and a metal's uptake of water are all taken to be fast.", "barriers_and_rates": "The barrier is the largest rise in free energy along the path, from the separate reactants, their complex, or any intermediate that is reached before that rise's top. B3LYP-D4, with estimated thermal terms, judges which minima off the path are so reached. But where such a minimum seemed deep enough to raise the barrier, and its way in lay within about 30 kJ/mol of that top, ωB97M-V at 25 °C settles it for all methods. Every method's barrier is along the path that is lowest by ωB97M-V, which needn't be its own lowest. Rates are Eyring's, with no tunnelling or recrossing. The continuum is that of pure water at 25 °C at every temperature, which is a rough stand-in for a hot or concentrated bath, and its own entropy is counted in the energy. Bringing molecules together costs a gas's entropy here, so a barrier from the separate reactants probably grows too fast with temperature, by roughly 15 kJ/mol in 100 K, and these rates give no reliable activation energy."}, "known_errors": "These calculations missed their check against measurements, in every method. On 31 measured rates of molecules in water, ωB97M-V's barriers are 13 kJ/mol (17%) off on average, which is over a hundredfold in rate. It orders 49 of 53 clearly different pairs of molecules' rates rightly, but its differences are about as far off as the measured ones are large. Against 19 etch rates of Si, Ge and their compounds, each taken as one site's barrier, it's 27 kJ/mol (30%) off, and orders only 16 of 21 clear pairs rightly, so it doesn't predict selectivities. Its 22 activation energies are 30 kJ/mol (51%) too low on average. No molecule tested an oxidation, fluoride's attack on Si, or any bond of Si or Ge but Si–O, and nothing tested HfO₂, ZrO₂, a low-k film or any III–V compound but AlN. For Si–Si and Si–H bonds, ωB97M-V's barriers are 4 kJ/mol (5%) off on average against five etch rates of silicon, in baths with no oxidant. In our own tests, three new searches in place of the one, with an earlier and less thorough way of following them up, moved 102 barriers by 4 kJ/mol (6%) on average, 13 of them by over 10, and by at most 26. Converging and vibrating the structures again in a triple-zeta basis on every atom moved 21 smaller cases' barriers by 1.2 kJ/mol (1.4%) on average, and by at most 4. The forces leave out the grid's response. Adding it, on a finer grid, moved 34 structures' free energies by 0.3 kJ/mol on average (0.4% of a typical barrier), and by at most 3.", "separate_reactants": {"about": "The zero of every level is the cluster alone at 1 mol/L, and the etchant together with its waters at 1 mol/L, each in the continuum. The etchant's waters are arranged as in a further search, for forms with fewer hydrogen bonds, whose softer vibrations lower the free energy. ", "cluster": {"centre": "Si2", "centre's_charge": 1.35, "centre's_neighbours": [{"atoms": "Si2–H5", "group": "H, which leaves", "length_ang": 1.476, "bond_order": 0.89, "charge": -0.18}, {"atoms": "Si2–F1", "group": "F", "length_ang": 1.621, "bond_order": 0.63, "charge": -0.59, "hydrogen_bonds_accepted": 0, "angle_from_the_leaving_atom": 107}, {"atoms": "Si2–F3", "group": "F", "length_ang": 1.621, "bond_order": 0.63, "charge": -0.59, "hydrogen_bonds_accepted": 0, "angle_from_the_leaving_atom": 107}, {"atoms": "Si2–Si4", "group": "SiH₃", "length_ang": 2.346, "bond_order": 0.95, "charge": 0.35, "angle_from_the_leaving_atom": 119}], "highest_filled_eV": -10.514, "lowest_empty_eV": 1.002}, "etchant_with_its_waters": {"molecules": "H₂NO⁻ + 3 H₂O", "highest_filled_eV": -8.154, "imaginary_modes_counted_as_real_per_cm": ["20i"]}}, "mechanism": "associative: the centre takes a new group, and the bond breaks afterwards", "lowest_path_found": [{"point": "the reactants' complex", "molecules": "Si₂H₄F₂ + H₃NO + OH⁻ + 2 H₂O", "free_energy_at_25_C_kJ_per_mol": {"ωB97M-V": 31.4, "PBE0-D3(BJ)": 32.4, "r²SCAN-D4": 28.0, "LC-ωPBE-D3(BJ)": 35.9, "CCSD(T)": 38.5, "ωB97M-V in C-PCM": 32.3}, "energy_without_thermal_terms_by_ωB97M-V_kJ_per_mol": -31.6, "centre": "Si2", "centre's_charge": 1.32, "centre's_neighbours": [{"atoms": "Si2–H5", "group": "H, which leaves", "length_ang": 1.483, "bond_order": 0.86, "charge": -0.2}, {"atoms": "Si2–F1", "group": "F", "length_ang": 1.624, "bond_order": 0.62, "charge": -0.58, "hydrogen_bonds_accepted": 0, "angle_from_the_leaving_atom": 103}, {"atoms": "Si2–F3", "group": "F", "length_ang": 1.621, "bond_order": 0.62, "charge": -0.59, "hydrogen_bonds_accepted": 0, "angle_from_the_leaving_atom": 104}, {"atoms": "Si2–Si4", "group": "SiH₃", "length_ang": 2.338, "bond_order": 0.95, "charge": 0.36, "angle_from_the_leaving_atom": 116}]}, {"point": "saddle 1", "what": "Between the two ends of its descents, Si2–O6 forms and H18 moves from O6 to O9.", "unstable_mode_per_cm": "656i", "that_mode_mostly_changes": ["O9–H18", "O6–H18"], "free_energy_at_25_C_kJ_per_mol": {"ωB97M-V": 28.4, "PBE0-D3(BJ)": 29.4, "r²SCAN-D4": 22.8, "LC-ωPBE-D3(BJ)": 34.0, "CCSD(T)": 36.3, "ωB97M-V in C-PCM": 28.7}, "energy_without_thermal_terms_by_ωB97M-V_kJ_per_mol": -34.3, "note": "By ωB97M-V, with the thermal terms, it lies under a neighbouring minimum, and so is no barrier from that side.", "centre": "Si2", "centre's_charge": 1.32, "centre's_neighbours": [{"atoms": "Si2–H5", "group": "H, which leaves", "length_ang": 1.487, "bond_order": 0.85, "charge": -0.21}, {"atoms": "Si2–F1", "group": "F", "length_ang": 1.624, "bond_order": 0.62, "charge": -0.59, "hydrogen_bonds_accepted": 0, "angle_from_the_leaving_atom": 102}, {"atoms": "Si2–F3", "group": "F", "length_ang": 1.631, "bond_order": 0.61, "charge": -0.58, "hydrogen_bonds_accepted": 1, "angle_from_the_leaving_atom": 102}, {"atoms": "Si2–Si4", "group": "SiH₃", "length_ang": 2.329, "bond_order": 0.95, "charge": 0.37, "angle_from_the_leaving_atom": 115}, {"atoms": "Si2–O6", "group": "OH(N)", "length_ang": 2.596, "bond_order": 0.1, "charge": -0.59, "hydrogen_bonds_accepted": 0, "angle_from_the_leaving_atom": 179}], "other_changing_bonds": [{"atoms": "O6–H18", "length_ang": 1.181, "bond_order": 0.46}, {"atoms": "O9–H18", "length_ang": 1.244, "bond_order": 0.41}]}, {"point": "intermediate 1", "what": "an adduct", "molecules": "Si₂H₆NOF₂⁻ + 3 H₂O", "free_energy_at_25_C_kJ_per_mol": {"ωB97M-V": -55.7, "PBE0-D3(BJ)": -48.6, "r²SCAN-D4": -52.4, "LC-ωPBE-D3(BJ)": -51.0, "CCSD(T)": -49.9, "ωB97M-V in C-PCM": -54.9}, "energy_without_thermal_terms_by_ωB97M-V_kJ_per_mol": -128.0, "centre": "Si2", "centre's_charge": 1.31, "centre's_neighbours": [{"atoms": "Si2–H5", "group": "H, which leaves", "length_ang": 1.49, "bond_order": 0.84, "charge": -0.23}, {"atoms": "Si2–F1", "group": "F", "length_ang": 1.664, "bond_order": 0.57, "charge": -0.61, "hydrogen_bonds_accepted": 0, "angle_from_the_leaving_atom": 111}, {"atoms": "Si2–F3", "group": "F", "length_ang": 1.738, "bond_order": 0.46, "charge": -0.66, "hydrogen_bonds_accepted": 0, "angle_from_the_leaving_atom": 91}, {"atoms": "Si2–Si4", "group": "SiH₃", "length_ang": 2.361, "bond_order": 0.9, "charge": 0.28, "angle_from_the_leaving_atom": 129}, {"atoms": "Si2–O6", "group": "O(N)", "length_ang": 1.815, "bond_order": 0.51, "charge": -0.61, "hydrogen_bonds_accepted": 2, "angle_from_the_leaving_atom": 91}]}, {"point": "saddle 2", "what": "Between the two ends of its descents, Si2–O8 forms and H15 moves from O8 to N7.", "unstable_mode_per_cm": "732i", "that_mode_mostly_changes": ["N7–H15", "O8–H15"], "free_energy_at_25_C_kJ_per_mol": {"ωB97M-V": -8.1, "PBE0-D3(BJ)": -4.9, "r²SCAN-D4": -12.3, "LC-ωPBE-D3(BJ)": -6.6, "CCSD(T)": 7.6, "ωB97M-V in C-PCM": -13.6}, "energy_without_thermal_terms_by_ωB97M-V_kJ_per_mol": -80.0, "centre": "Si2", "centre's_charge": 1.34, "centre's_neighbours": [{"atoms": "Si2–H5", "group": "H, which leaves", "length_ang": 1.505, "bond_order": 0.77, "charge": -0.29}, {"atoms": "Si2–F1", "group": "F", "length_ang": 1.733, "bond_order": 0.47, "charge": -0.67, "hydrogen_bonds_accepted": 0, "angle_from_the_leaving_atom": 90}, {"atoms": "Si2–F3", "group": "F", "length_ang": 1.717, "bond_order": 0.48, "charge": -0.66, "hydrogen_bonds_accepted": 0, "angle_from_the_leaving_atom": 93}, {"atoms": "Si2–Si4", "group": "SiH₃", "length_ang": 2.389, "bond_order": 0.81, "charge": 0.22, "angle_from_the_leaving_atom": 172}, {"atoms": "Si2–O6", "group": "O(N)", "length_ang": 1.916, "bond_order": 0.42, "charge": -0.64, "hydrogen_bonds_accepted": 1, "angle_from_the_leaving_atom": 89}, {"atoms": "Si2–O8", "group": "OH₂", "length_ang": 1.988, "bond_order": 0.36, "charge": -0.8, "hydrogen_bonds_accepted": 0, "angle_from_the_leaving_atom": 87}], "other_changing_bonds": [{"atoms": "N7–H15", "length_ang": 1.347, "bond_order": 0.38}, {"atoms": "O8–H15", "length_ang": 1.158, "bond_order": 0.47}]}, {"point": "intermediate 2", "what": "an adduct", "molecules": "Si₂H₈NO₂F₂⁻ + 2 H₂O", "free_energy_at_25_C_kJ_per_mol": {"ωB97M-V": -30.6, "PBE0-D3(BJ)": -24.1, "r²SCAN-D4": -28.7, "LC-ωPBE-D3(BJ)": -26.5, "CCSD(T)": -14.0, "ωB97M-V in C-PCM": -35.0}, "energy_without_thermal_terms_by_ωB97M-V_kJ_per_mol": -113.7, "centre": "Si2", "centre's_charge": 1.37, "centre's_neighbours": [{"atoms": "Si2–H5", "group": "H, which leaves", "length_ang": 1.529, "bond_order": 0.72, "charge": -0.32}, {"atoms": "Si2–F1", "group": "F", "length_ang": 1.778, "bond_order": 0.43, "charge": -0.68, "hydrogen_bonds_accepted": 0, "angle_from_the_leaving_atom": 88}, {"atoms": "Si2–F3", "group": "F", "length_ang": 1.742, "bond_order": 0.46, "charge": -0.67, "hydrogen_bonds_accepted": 0, "angle_from_the_leaving_atom": 93}, {"atoms": "Si2–Si4", "group": "SiH₃", "length_ang": 2.404, "bond_order": 0.77, "charge": 0.19, "angle_from_the_leaving_atom": 172}, {"atoms": "Si2–O6", "group": "O(N)", "length_ang": 1.886, "bond_order": 0.44, "charge": -0.64, "hydrogen_bonds_accepted": 0, "angle_from_the_leaving_atom": 88}, {"atoms": "Si2–O8", "group": "OH", "length_ang": 1.818, "bond_order": 0.49, "charge": -0.92, "hydrogen_bonds_accepted": 1, "angle_from_the_leaving_atom": 91}]}, {"point": "saddle 3", "what": "Between the two ends of its descents, Si2–H5 breaks and H14 moves from N7 to H5.", "unstable_mode_per_cm": "916i", "that_mode_mostly_changes": ["N7–H14", "H5–H14"], "free_energy_at_25_C_kJ_per_mol": {"ωB97M-V": -2.5, "PBE0-D3(BJ)": -4.0, "r²SCAN-D4": -18.2, "LC-ωPBE-D3(BJ)": -0.6, "CCSD(T)": 13.6, "ωB97M-V in C-PCM": -7.4}, "energy_without_thermal_terms_by_ωB97M-V_kJ_per_mol": -71.4, "centre": "Si2", "centre's_charge": 1.47, "centre's_neighbours": [{"atoms": "Si2–H5", "group": "H₂, which leaves", "length_ang": 1.825, "bond_order": 0.34, "charge": -0.24}, {"atoms": "Si2–F1", "group": "F", "length_ang": 1.746, "bond_order": 0.45, "charge": -0.67, "hydrogen_bonds_accepted": 0, "angle_from_the_leaving_atom": 87}, {"atoms": "Si2–F3", "group": "F", "length_ang": 1.722, "bond_order": 0.47, "charge": -0.66, "hydrogen_bonds_accepted": 0, "angle_from_the_leaving_atom": 88}, {"atoms": "Si2–Si4", "group": "SiH₃", "length_ang": 2.383, "bond_order": 0.83, "charge": 0.23, "angle_from_the_leaving_atom": 86}, {"atoms": "Si2–O6", "group": "O(N)", "length_ang": 1.842, "bond_order": 0.51, "charge": -0.6, "hydrogen_bonds_accepted": 1, "angle_from_the_leaving_atom": 82}, {"atoms": "Si2–O8", "group": "OH", "length_ang": 1.725, "bond_order": 0.59, "charge": -0.89, "hydrogen_bonds_accepted": 1, "angle_from_the_leaving_atom": 173}], "other_changing_bonds": [{"atoms": "H5–H14", "length_ang": 0.997, "bond_order": 0.43}, {"atoms": "N7–H14", "length_ang": 1.316, "bond_order": 0.41}]}, {"point": "the products' complex", "molecules": "Si₂H₆NO₂F₂⁻ + H₂ + 2 H₂O", "free_energy_at_25_C_kJ_per_mol": {"ωB97M-V": -137.2, "PBE0-D3(BJ)": -122.3, "r²SCAN-D4": -137.3, "LC-ωPBE-D3(BJ)": -129.6, "CCSD(T)": -130.8, "ωB97M-V in C-PCM": -143.9}, "energy_without_thermal_terms_by_ωB97M-V_kJ_per_mol": -190.9, "centre": "Si2", "centre's_charge": 1.59, "centre's_neighbours": [{"atoms": "Si2–H5", "group": "H₂, which leaves", "length_ang": 3.68, "bond_order": 0, "charge": -0.01}, {"atoms": "Si2–F1", "group": "F", "length_ang": 1.739, "bond_order": 0.46, "charge": -0.66, "hydrogen_bonds_accepted": 0}, {"atoms": "Si2–F3", "group": "F", "length_ang": 1.725, "bond_order": 0.47, "charge": -0.65, "hydrogen_bonds_accepted": 0}, {"atoms": "Si2–Si4", "group": "SiH₃", "length_ang": 2.352, "bond_order": 0.87, "charge": 0.26}, {"atoms": "Si2–O6", "group": "O(N)", "length_ang": 1.703, "bond_order": 0.66, "charge": -0.65, "hydrogen_bonds_accepted": 0}, {"atoms": "Si2–O8", "group": "OH", "length_ang": 1.689, "bond_order": 0.68, "charge": -0.89, "hydrogen_bonds_accepted": 1}]}], "barrier": {"at_25_C_kJ_per_mol": {"ωB97M-V": 59.5, "PBE0-D3(BJ)": 52.2, "r²SCAN-D4": 40.1, "LC-ωPBE-D3(BJ)": 58.0, "CCSD(T)": 67.7, "ωB97M-V in C-PCM": 61.2}, "range_over_the_methods_kJ_per_mol": 27.6, "that_range_as_percent_of_ωB97M-V's_barrier": 46, "by_ωB97M-V_it_runs": "from intermediate 5, a side well that is reached more easily than that top, to saddle 3", "its_parts_by_ωB97M-V_kJ_per_mol": {"energy_in_a_vacuum": 102.7, "the_continuum": -37.1, "zero_point_energy": -13.1, "thermal_enthalpy": -3.1, "minus_T_times_entropy": 10.2}, "the_same_rise_by_the_structures'_B3LYP-D4_kJ_per_mol": 71.7}, "rates": [{"celsius": 25, "barrier_by_ωB97M-V_kJ_per_mol": 59.5, "log10_of_the_rate_per_second_with_1_mol_per_L_of_etchant": {"ωB97M-V": 2.4, "PBE0-D3(BJ)": 3.6, "r²SCAN-D4": 5.8, "LC-ωPBE-D3(BJ)": 2.6, "CCSD(T)": 0.9, "ωB97M-V in C-PCM": 2.1}}, {"celsius": 80, "barrier_by_ωB97M-V_kJ_per_mol": 61.1, "log10_of_the_rate_per_second_with_1_mol_per_L_of_etchant": {"ωB97M-V": 3.8, "PBE0-D3(BJ)": 4.9, "r²SCAN-D4": 6.7, "LC-ωPBE-D3(BJ)": 4.0, "CCSD(T)": 2.6, "ωB97M-V in C-PCM": 3.6}}], "another_path": {"mechanism": "associative: the centre takes a new group, and the bond breaks afterwards", "points": ["the reactants' complex", {"point": "held point 1", "what": "No lower saddle was found for this part, in which Si2–N7 forms and H19 moves from O6 to O9. In its place this is the structure relaxed with Si2–N7 held apart, from which DFT falls to the bonded side when it's let go.", "force_left_on_that_bond_eV_per_ang": 0.11, "free_energy_at_25_C_kJ_per_mol": {"ωB97M-V": 36.0, "PBE0-D3(BJ)": 40.0, "r²SCAN-D4": 37.4, "LC-ωPBE-D3(BJ)": 39.7, "CCSD(T)": 46.3, "ωB97M-V in C-PCM": 33.5}, "energy_without_thermal_terms_by_ωB97M-V_kJ_per_mol": -28.1, "centre": "Si2", "centre's_charge": 1.31, "centre's_neighbours": [{"atoms": "Si2–H5", "group": "H, which leaves", "length_ang": 1.47, "bond_order": 0.88, "charge": -0.19}, {"atoms": "Si2–F1", "group": "F", "length_ang": 1.653, "bond_order": 0.57, "charge": -0.62, "hydrogen_bonds_accepted": 0, "angle_from_the_leaving_atom": 101}, {"atoms": "Si2–F3", "group": "F", "length_ang": 1.631, "bond_order": 0.61, "charge": -0.59, "hydrogen_bonds_accepted": 0, "angle_from_the_leaving_atom": 110}, {"atoms": "Si2–Si4", "group": "SiH₃", "length_ang": 2.338, "bond_order": 0.95, "charge": 0.34, "angle_from_the_leaving_atom": 125}, {"atoms": "Si2–N7", "group": "NH₂(O)", "length_ang": 3.816, "bond_order": 0, "charge": -0.48, "hydrogen_bonds_accepted": 0, "angle_from_the_leaving_atom": 78}]}, {"point": "intermediate 3", "what": "an adduct", "molecules": "Si₂H₆NOF₂⁻ + 3 H₂O", "free_energy_at_25_C_kJ_per_mol": {"ωB97M-V": -22.0, "PBE0-D3(BJ)": -23.0, "r²SCAN-D4": -22.9, "LC-ωPBE-D3(BJ)": -23.6, "CCSD(T)": -17.0, "ωB97M-V in C-PCM": -23.7}, "energy_without_thermal_terms_by_ωB97M-V_kJ_per_mol": -95.6, "centre": "Si2", "centre's_charge": 1.29, "centre's_neighbours": [{"atoms": "Si2–H5", "group": "H, which leaves", "length_ang": 1.482, "bond_order": 0.86, "charge": -0.22}, {"atoms": "Si2–F1", "group": "F", "length_ang": 1.663, "bond_order": 0.56, "charge": -0.61, "hydrogen_bonds_accepted": 0, "angle_from_the_leaving_atom": 116}, {"atoms": "Si2–F3", "group": "F", "length_ang": 1.716, "bond_order": 0.49, "charge": -0.66, "hydrogen_bonds_accepted": 0, "angle_from_the_leaving_atom": 93}, {"atoms": "Si2–Si4", "group": "SiH₃", "length_ang": 2.354, "bond_order": 0.92, "charge": 0.3, "angle_from_the_leaving_atom": 124}, {"atoms": "Si2–N7", "group": "NH₂(O)", "length_ang": 1.989, "bond_order": 0.43, "charge": -0.39, "hydrogen_bonds_accepted": 0, "angle_from_the_leaving_atom": 86}], "imaginary_modes_counted_as_real_per_cm": ["18i"]}, {"point": "saddle 4", "what": "Between the two ends of its descents, Si2–O9 forms and H19 moves from O9 to O6.", "unstable_mode_per_cm": "92i", "that_mode_mostly_changes": ["Si2–O9"], "free_energy_at_25_C_kJ_per_mol": {"ωB97M-V": 0.4, "PBE0-D3(BJ)": 1.2, "r²SCAN-D4": -0.3, "LC-ωPBE-D3(BJ)": -0.6, "CCSD(T)": 11.5, "ωB97M-V in C-PCM": 0.2}, "energy_without_thermal_terms_by_ωB97M-V_kJ_per_mol": -74.6, "centre": "Si2", "centre's_charge": 1.29, "centre's_neighbours": [{"atoms": "Si2–H5", "group": "H, which leaves", "length_ang": 1.486, "bond_order": 0.81, "charge": -0.25}, {"atoms": "Si2–F1", "group": "F", "length_ang": 1.687, "bond_order": 0.51, "charge": -0.64, "hydrogen_bonds_accepted": 0, "angle_from_the_leaving_atom": 99}, {"atoms": "Si2–F3", "group": "F", "length_ang": 1.713, "bond_order": 0.49, "charge": -0.65, "hydrogen_bonds_accepted": 0, "angle_from_the_leaving_atom": 92}, {"atoms": "Si2–Si4", "group": "SiH₃", "length_ang": 2.367, "bond_order": 0.87, "charge": 0.28, "angle_from_the_leaving_atom": 160}, {"atoms": "Si2–N7", "group": "NH₂(O)", "length_ang": 2.069, "bond_order": 0.39, "charge": -0.38, "hydrogen_bonds_accepted": 0, "angle_from_the_leaving_atom": 85}, {"atoms": "Si2–O9", "group": "OH₂", "length_ang": 2.288, "bond_order": 0.21, "charge": -0.77, "hydrogen_bonds_accepted": 0, "angle_from_the_leaving_atom": 80}], "other_changing_bonds": [{"atoms": "O6–H19", "length_ang": 1.531, "bond_order": 0.19}, {"atoms": "O9–H19", "length_ang": 1.029, "bond_order": 0.65}]}, {"point": "intermediate 4", "what": "an adduct", "molecules": "Si₂H₈NO₂F₂⁻ + 2 H₂O", "free_energy_at_25_C_kJ_per_mol": {"ωB97M-V": -34.5, "PBE0-D3(BJ)": -28.4, "r²SCAN-D4": -30.1, "LC-ωPBE-D3(BJ)": -32.9, "CCSD(T)": -23.1, "ωB97M-V in C-PCM": -42.1}, "energy_without_thermal_terms_by_ωB97M-V_kJ_per_mol": -118.3, "centre": "Si2", "centre's_charge": 1.31, "centre's_neighbours": [{"atoms": "Si2–H5", "group": "H, which leaves", "length_ang": 1.5, "bond_order": 0.77, "charge": -0.28}, {"atoms": "Si2–F1", "group": "F", "length_ang": 1.748, "bond_order": 0.45, "charge": -0.67, "hydrogen_bonds_accepted": 0, "angle_from_the_leaving_atom": 90}, {"atoms": "Si2–F3", "group": "F", "length_ang": 1.739, "bond_order": 0.46, "charge": -0.62, "hydrogen_bonds_accepted": 1, "angle_from_the_leaving_atom": 93}, {"atoms": "Si2–Si4", "group": "SiH₃", "length_ang": 2.402, "bond_order": 0.8, "charge": 0.21, "angle_from_the_leaving_atom": 175}, {"atoms": "Si2–N7", "group": "NH₂(O)", "length_ang": 2.131, "bond_order": 0.34, "charge": -0.38, "hydrogen_bonds_accepted": 0, "angle_from_the_leaving_atom": 85}, {"atoms": "Si2–O9", "group": "OH", "length_ang": 1.816, "bond_order": 0.51, "charge": -0.86, "hydrogen_bonds_accepted": 2, "angle_from_the_leaving_atom": 88}]}, {"point": "saddle 5", "what": "Between the two ends of its descents, Si2–N7 breaks.", "unstable_mode_per_cm": "73i", "that_mode_mostly_changes": ["Si2–N7"], "free_energy_at_25_C_kJ_per_mol": {"ωB97M-V": -22.7, "PBE0-D3(BJ)": -13.7, "r²SCAN-D4": -15.0, "LC-ωPBE-D3(BJ)": -17.5, "CCSD(T)": -11.5, "ωB97M-V in C-PCM": -31.5}, "energy_without_thermal_terms_by_ωB97M-V_kJ_per_mol": -102.8, "centre": "Si2", "centre's_charge": 1.3, "centre's_neighbours": [{"atoms": "Si2–H5", "group": "H, which leaves", "length_ang": 1.484, "bond_order": 0.82, "charge": -0.24}, {"atoms": "Si2–F1", "group": "F", "length_ang": 1.758, "bond_order": 0.45, "charge": -0.67, "hydrogen_bonds_accepted": 0, "angle_from_the_leaving_atom": 88}, {"atoms": "Si2–F3", "group": "F", "length_ang": 1.692, "bond_order": 0.52, "charge": -0.61, "hydrogen_bonds_accepted": 1, "angle_from_the_leaving_atom": 104}, {"atoms": "Si2–Si4", "group": "SiH₃", "length_ang": 2.359, "bond_order": 0.88, "charge": 0.27, "angle_from_the_leaving_atom": 150}, {"atoms": "Si2–N7", "group": "NH₂(O)", "length_ang": 2.734, "bond_order": 0.12, "charge": -0.43, "hydrogen_bonds_accepted": 0, "angle_from_the_leaving_atom": 73}, {"atoms": "Si2–O9", "group": "OH", "length_ang": 1.807, "bond_order": 0.52, "charge": -0.86, "hydrogen_bonds_accepted": 2, "angle_from_the_leaving_atom": 87}]}, {"point": "intermediate 5", "what": "an adduct", "molecules": "Si₂H₅OF₂⁻ + H₃NO + 2 H₂O", "free_energy_at_25_C_kJ_per_mol": {"ωB97M-V": -62.0, "PBE0-D3(BJ)": -56.2, "r²SCAN-D4": -57.2, "LC-ωPBE-D3(BJ)": -58.6, "CCSD(T)": -54.1, "ωB97M-V in C-PCM": -68.7}, "energy_without_thermal_terms_by_ωB97M-V_kJ_per_mol": -136.9, "centre": "Si2", "centre's_charge": 1.31, "centre's_neighbours": [{"atoms": "Si2–H5", "group": "H, which leaves", "length_ang": 1.486, "bond_order": 0.85, "charge": -0.23}, {"atoms": "Si2–F1", "group": "F", "length_ang": 1.816, "bond_order": 0.4, "charge": -0.64, "hydrogen_bonds_accepted": 1, "angle_from_the_leaving_atom": 88}, {"atoms": "Si2–F3", "group": "F", "length_ang": 1.76, "bond_order": 0.43, "charge": -0.65, "hydrogen_bonds_accepted": 1, "angle_from_the_leaving_atom": 90}, {"atoms": "Si2–Si4", "group": "SiH₃", "length_ang": 2.355, "bond_order": 0.9, "charge": 0.27, "angle_from_the_leaving_atom": 124}, {"atoms": "Si2–O10", "group": "OH", "length_ang": 1.679, "bond_order": 0.71, "charge": -0.9, "hydrogen_bonds_accepted": 1, "angle_from_the_leaving_atom": 118}]}, {"point": "saddle 6", "what": "Between the two ends of its descents, Si2–O6 forms.", "unstable_mode_per_cm": "101i", "that_mode_mostly_changes": ["Si2–O6"], "free_energy_at_25_C_kJ_per_mol": {"ωB97M-V": -21.7, "PBE0-D3(BJ)": -11.3, "r²SCAN-D4": -17.4, "LC-ωPBE-D3(BJ)": -15.7, "CCSD(T)": -5.6, "ωB97M-V in C-PCM": -17.6}, "energy_without_thermal_terms_by_ωB97M-V_kJ_per_mol": -103.6, "centre": "Si2", "centre's_charge": 1.33, "centre's_neighbours": [{"atoms": "Si2–H5", "group": "H, which leaves", "length_ang": 1.5, "bond_order": 0.78, "charge": -0.28}, {"atoms": "Si2–F1", "group": "F", "length_ang": 1.782, "bond_order": 0.42, "charge": -0.64, "hydrogen_bonds_accepted": 1, "angle_from_the_leaving_atom": 89}, {"atoms": "Si2–F3", "group": "F", "length_ang": 1.78, "bond_order": 0.43, "charge": -0.66, "hydrogen_bonds_accepted": 1, "angle_from_the_leaving_atom": 89}, {"atoms": "Si2–Si4", "group": "SiH₃", "length_ang": 2.362, "bond_order": 0.85, "charge": 0.25, "angle_from_the_leaving_atom": 153}, {"atoms": "Si2–O6", "group": "O(N)", "length_ang": 2.327, "bond_order": 0.22, "charge": -0.65, "hydrogen_bonds_accepted": 1, "angle_from_the_leaving_atom": 76}, {"atoms": "Si2–O8", "group": "OH", "length_ang": 1.725, "bond_order": 0.61, "charge": -0.96, "hydrogen_bonds_accepted": 0, "angle_from_the_leaving_atom": 103}]}, "intermediate 2", "saddle 3", "the products' complex"], "barrier_at_25_C_kJ_per_mol": {"ωB97M-V": 59.5, "PBE0-D3(BJ)": 52.2, "r²SCAN-D4": 39.8, "LC-ωPBE-D3(BJ)": 58.0, "CCSD(T)": 67.7, "ωB97M-V in C-PCM": 61.2}}, "net_reaction": {"about": "That bond's reaction with the neutral reagent, between separate molecules in the continuum with no explicit water, each at 1 mol/L but for water, which is pure. Against eight measured equilibria, ωB97M-V's net reactions are 28 kJ/mol (109%) too favourable for the four in which HF replaces a borate's OH, and 6 (47%) off on average for the rest.", "smiles": "F[SiH](F)[SiH3] + NO >> NO[Si](F)(F)[SiH3] + [H][H]", "free_energy_at_25_C_kJ_per_mol": {"ωB97M-V": -79.2, "PBE0-D3(BJ)": -70.0, "r²SCAN-D4": -85.6, "LC-ωPBE-D3(BJ)": -72.4, "CCSD(T)": -79.8, "ωB97M-V in C-PCM": -84.1}, "energy_without_thermal_terms_by_ωB97M-V_kJ_per_mol": -78.2}, "other_saddles_or_held_points": {"about": "These are the structures' own B3LYP-D4 energies, with no thermal terms, above the reactants' complex. None is on the paths above.", "list": [{"between": ["intermediate 3", "intermediate 1"], "is_a_saddle": true, "energy_kJ_per_mol": -21.8, "changing_bonds_ang": ["Si–O 2.10", "Si–N 1.88"]}, {"between": ["intermediate 5", "intermediate 1"], "is_a_saddle": true, "energy_kJ_per_mol": -4.7, "changing_bonds_ang": ["Si–O 2.01", "Si–O 1.97", "O–H 1.15", "O–H 1.28", "O–H 1.28", "O–H 1.16"]}, {"between": ["the reactants' complex", "intermediate 5"], "is_a_saddle": true, "energy_kJ_per_mol": 6.4, "changing_bonds_ang": ["Si–O 2.40", "O–H 1.39", "O–H 1.08"]}]}, "starts_in_the_search": 7850, "series": ["Si–H, with F or SiH₃ on the centre, in which what changes is the number of SiH₃ groups on the centre", "Si(SiH₃)–H, with H or F on the centre, in which what changes is the number of F groups on the centre", "Si(SiH₃)F₂–H with each etchant"], "structures_ang": {"the separate cluster": ["F 0.744 1.172 1.769", "Si -0.167 1.025 0.436", "F 0.447 2.118 -0.592", "Si 0.087 -1.126 -0.465", "H -1.520 1.492 0.795", "H -0.664 -1.192 -1.743", "H 1.530 -1.375 -0.700", "H -0.457 -2.113 0.500"], "the reactants' complex": ["F -0.299 0.494 2.623", "Si 0.572 1.771 2.126", "F -0.337 2.551 1.032", "Si 2.693 1.218 1.314", "H 0.552 2.674 3.302", "O 0.549 0.016 -0.048", "N 0.338 -1.345 0.312", "O -2.798 -1.042 -2.665", "O -1.309 0.719 -1.550", "O -1.267 -2.975 -1.337", "H 2.873 1.754 -0.056", "H 3.706 1.873 2.192", "H 2.928 -0.243 1.370", "H 0.032 -1.344 1.291", "H 1.268 -1.775 0.320", "H -2.219 -0.301 -2.237", "H -2.630 -0.982 -3.617", "H -0.265 0.299 -0.679", "H -1.838 1.372 -1.070", "H -1.833 -2.359 -1.856", "H -0.717 -2.375 -0.765"], "saddle 1": ["F 0.098 -0.616 2.889", "Si 0.437 0.847 2.268", "F -0.977 1.521 1.814", "Si 2.072 0.869 0.610", "H 0.760 1.628 3.491", "O -0.134 -0.544 0.152", "N 0.075 -1.951 0.156", "O -1.980 2.379 -0.863", "O -0.961 0.182 -2.009", "O -1.385 -2.547 -2.152", "H 2.590 -0.493 0.332", "H 1.572 1.545 -0.610", "H 3.241 1.670 1.091", "H -0.242 -2.282 1.072", "H 1.091 -2.106 0.151", "H -1.712 2.242 0.059", "H -1.607 1.579 -1.337", "H -0.511 -0.209 -0.917", "H -0.198 0.425 -2.553", "H -1.367 -1.578 -2.338", "H -0.861 -2.560 -1.307"], "intermediate 1": ["F -0.785 2.616 0.556", "Si 0.692 1.918 0.239", "F 1.388 3.488 -0.027", "Si 1.262 1.389 -1.989", "H 1.490 1.742 1.485", "O -0.015 0.258 0.433", "N -0.532 -0.093 1.720", "O 1.057 -2.239 -0.236", "O -1.064 -2.805 1.620", "O -2.025 -0.551 -1.253", "H 0.950 0.007 -2.445", "H 2.724 1.598 -2.201", "H 0.565 2.326 -2.917", "H 0.202 0.129 2.406", "H -0.946 -1.812 1.698", "H 0.807 -1.297 -0.111", "H -1.689 -1.350 -1.686", "H -1.284 -0.261 -0.670", "H 0.402 -2.694 0.330", "H -1.892 -2.919 1.130", "H -1.306 0.550 1.917"], "saddle 2": ["F 1.368 2.814 -0.370", "Si 0.720 1.281 0.116", "F 1.998 0.917 1.204", "Si -0.648 2.279 1.800", "H 1.407 0.612 -1.044", "O -0.059 -0.402 0.597", "N -1.241 -0.696 -0.128", "O -0.848 1.495 -1.088", "O -0.279 -3.220 -1.655", "O 1.610 -2.447 0.201", "H -0.167 2.039 3.202", "H -0.825 3.769 1.730", "H -2.054 1.752 1.810", "H -1.999 -0.863 0.541", "H -1.283 0.453 -0.831", "H -0.583 1.472 -2.021", "H 2.429 -2.099 -0.181", "H 1.052 -1.641 0.394", "H 0.002 -2.934 -2.537", "H 0.490 -3.021 -1.068", "H -1.089 -1.558 -0.673"], "intermediate 2": ["F 1.262 2.768 -0.583", "Si 1.225 1.075 -0.040", "F 2.966 1.038 -0.045", "Si 1.021 0.453 -2.353", "H 1.169 1.594 1.397", "O -0.661 1.062 -0.034", "N -1.250 1.113 1.230", "O 1.196 -0.645 0.549", "O -0.534 -2.488 -0.114", "O -2.464 -1.386 1.427", "H 0.598 -0.963 -2.628", "H 2.297 0.587 -3.138", "H 0.044 1.265 -3.158", "H -0.511 1.305 1.936", "H -1.730 0.200 1.444", "H 2.097 -0.975 0.667", "H -2.430 -1.827 2.289", "H -1.804 -1.868 0.860", "H -0.714 -2.403 -1.062", "H 0.162 -1.783 0.084", "H -1.939 1.878 1.272"], "saddle 3": ["F 0.400 -1.985 0.970", "Si 0.469 -0.296 0.531", "F 0.450 1.400 0.239", "Si 2.695 -0.240 1.379", "H -0.043 0.068 2.244", "O -1.356 -0.345 0.283", "N -2.094 -0.254 1.458", "O 0.742 -0.623 -1.141", "O 0.109 1.076 -3.134", "O -2.360 1.221 -1.765", "H 3.414 1.070 1.253", "H 3.615 -1.235 0.732", "H 2.766 -0.567 2.840", "H -1.034 -0.038 2.206", "H -2.603 -1.129 1.629", "H -2.031 0.671 -1.017", "H -1.581 1.259 -2.362", "H 0.739 -1.568 -1.350", "H 0.379 0.422 -2.435", "H 0.082 0.568 -3.958", "H -2.758 0.526 1.398"], "the products' complex": ["F 1.725 -1.030 -1.151", "Si 0.053 -0.571 -1.015", "F -1.604 -0.118 -0.854", "Si -0.415 -2.067 -2.767", "H 2.210 1.247 1.350", "O 0.141 -1.117 0.596", "N -0.912 -0.928 1.546", "O 0.435 1.048 -1.311", "O -0.399 1.425 2.833", "O -0.563 2.955 0.490", "H -1.848 -2.143 -3.176", "H -0.004 -3.455 -2.402", "H 0.359 -1.719 -3.995", "H -0.932 -1.803 2.078", "H -0.586 0.527 2.413", "H 1.384 1.196 -1.437", "H 2.946 1.272 1.541", "H -0.508 2.461 1.340", "H 0.539 1.396 3.076", "H -1.793 -0.888 1.021", "H -0.229 2.313 -0.174"], "held point 1": ["F 0.777 -0.809 2.866", "Si -0.477 -0.328 1.901", "F -1.649 -0.284 3.035", "Si 0.172 1.792 1.158", "H -0.646 -1.511 1.047", "O 2.447 -0.785 -1.722", "N 2.469 -0.030 -0.507", "O -2.388 0.361 0.511", "O 0.140 -1.873 -1.834", "O -1.688 -0.136 -2.002", "H 1.573 2.097 1.544", "H -0.709 2.793 1.822", "H 0.014 1.933 -0.307", "H 2.695 0.932 -0.776", "H 3.282 -0.363 0.020", "H -3.155 -0.193 0.721", "H -1.264 0.666 -2.340", "H -0.017 -2.354 -1.009", "H 1.514 -1.226 -1.744", "H -2.171 0.169 -0.451", "H -0.919 -0.852 -1.933"], "intermediate 3": ["F -1.709 0.664 -3.013", "Si -1.869 0.914 -1.376", "F -3.423 1.606 -1.602", "Si -2.694 -0.816 -0.010", "H -1.299 2.176 -0.850", "O 0.259 0.122 0.177", "N -0.038 0.155 -1.195", "O 3.615 -0.335 1.799", "O 1.606 -2.021 0.783", "O 2.146 1.826 0.755", "H -1.854 -2.044 -0.040", "H -4.062 -1.213 -0.454", "H -2.828 -0.385 1.410", "H 0.664 0.725 -1.688", "H 0.052 -0.791 -1.591", "H 2.974 -1.023 1.511", "H 3.185 0.498 1.502", "H 1.080 -2.523 1.423", "H 1.039 -1.212 0.547", "H 1.376 1.206 0.531", "H 1.780 2.471 1.378"], "saddle 4": ["F -0.306 0.165 -2.915", "Si 0.611 -0.459 -1.644", "F 1.928 -0.991 -2.603", "Si 1.816 1.471 -0.991", "H 0.039 -1.828 -1.590", "O -0.774 -0.395 0.956", "N -0.945 0.040 -0.375", "O -2.726 -2.092 1.525", "O 1.515 -1.203 0.322", "O -0.672 1.736 2.539", "H 3.274 1.212 -0.812", "H 1.720 2.568 -2.004", "H 1.340 2.074 0.291", "H -1.132 1.052 -0.366", "H -1.800 -0.392 -0.751", "H -3.464 -1.550 1.839", "H -1.991 -1.437 1.334", "H 1.567 -2.171 0.300", "H 0.632 -0.981 0.802", "H 0.071 2.253 2.192", "H -0.702 0.927 1.950"], "intermediate 4": ["F 2.491 0.421 -0.352", "Si 0.766 0.180 -0.198", "F 0.368 1.713 -0.916", "Si 0.800 -0.889 -2.348", "H 0.811 0.743 1.192", "O 0.200 -2.425 1.138", "N 1.316 -1.657 0.731", "O -1.267 3.410 0.554", "O -0.947 -0.322 0.134", "O -2.413 1.174 1.819", "H -0.553 -1.137 -2.952", "H 1.541 -0.113 -3.392", "H 1.453 -2.241 -2.350", "H 1.893 -2.257 0.132", "H 1.869 -1.450 1.570", "H -0.648 2.893 0.000", "H -1.724 2.714 1.077", "H -0.548 -1.826 0.869", "H -1.472 -0.537 -0.652", "H -1.868 0.583 1.229", "H -2.069 1.022 2.712"], "saddle 5": ["F 2.437 0.834 -0.583", "Si 0.741 0.416 -0.379", "F 0.239 1.929 -0.946", "Si 0.976 -0.938 -2.296", "H 0.914 0.611 1.082", "O -0.031 -2.336 1.271", "N 1.239 -2.049 0.693", "O -1.318 3.572 0.749", "O -0.930 -0.162 -0.007", "O -2.383 1.207 1.804", "H -0.105 -1.961 -2.446", "H 0.962 -0.157 -3.574", "H 2.262 -1.692 -2.309", "H 1.526 -2.895 0.192", "H 1.894 -1.933 1.472", "H -0.729 3.132 0.108", "H -1.744 2.813 1.208", "H -0.593 -1.609 0.895", "H -1.473 -0.416 -0.768", "H -1.852 0.665 1.158", "H -2.033 0.970 2.676"], "intermediate 5": ["F -0.456 -1.988 0.966", "Si 0.903 -0.791 0.846", "F 2.281 0.302 0.759", "Si 1.393 -1.783 -1.233", "H 1.404 -1.312 2.144", "O -3.049 -1.475 0.894", "N -2.866 -0.061 0.957", "O 2.588 2.149 -1.268", "O -0.177 2.515 -0.956", "O -0.162 0.506 0.878", "H 0.206 -1.716 -2.136", "H 1.713 -3.233 -1.074", "H 2.534 -1.177 -1.978", "H 1.638 2.402 -1.274", "H -3.368 0.326 0.151", "H -1.138 0.290 0.932", "H 2.614 1.472 -0.562", "H -0.388 3.330 -0.476", "H -2.126 -1.818 0.905", "H -0.173 1.805 -0.264", "H -3.372 0.257 1.790"], "saddle 6": ["F 1.883 -0.115 -0.538", "Si 0.493 0.996 -0.639", "F -0.918 2.081 -0.656", "Si -0.640 -0.470 -2.104", "H 0.852 1.517 0.722", "O -0.602 -0.457 0.812", "N 0.086 -0.513 2.015", "O 1.399 2.026 -1.686", "O -2.840 0.999 1.066", "O 2.124 -2.260 1.040", "H -2.086 -0.672 -1.782", "H -0.061 -1.848 -2.188", "H -0.646 0.019 -3.524", "H 0.580 0.385 2.179", "H -0.546 -0.683 2.811", "H 2.090 -1.551 0.357", "H 1.728 -3.036 0.616", "H 0.876 2.782 -1.985", "H -2.517 1.692 0.463", "H -2.063 0.376 1.044", "H 0.807 -1.267 1.977"]}, "run_times": ["search by a learned potential (OrbMol-v2) plus a model of solvation, 3 runs (11 to 21 atoms): 72 to 955 s each on 16 vCPUs (AMD EPYC, Intel Xeon).", "convergence of saddles, with the descents to their ends, by B3LYP-D4 in C-PCM water, in PySCF, 13 runs (21 atoms): 249 to 935 s each on 8 vCPUs (AMD EPYC, Intel Xeon).", "relaxation of the lowest candidates by B3LYP-D4 in C-PCM water, in PySCF, 8 runs (21 atoms): 52 to 427 s each on 8 vCPUs (AMD EPYC, Intel Xeon).", "vibrations by B3LYP-D4 in C-PCM water, in PySCF, 14 runs (21 atoms): 351 to 651 s each on 16 vCPUs (AMD EPYC, Intel Xeon).", "def2-TZVPD single points in PySCF, in four functionals in SMD water, and in ωB97M-V also in C-PCM and a vacuum, 22 runs (2 to 21 atoms): 5 to 612 s each on 4 vCPUs (AMD EPYC, Intel Xeon).", "search by a learned potential (OrbMol-v2) plus a model of solvation, 3 runs (2 to 8 atoms): 13 to 72 s each on 4 vCPUs (AMD EPYC).", "relaxation of the lowest candidates by B3LYP-D4 in C-PCM water, in PySCF, 5 runs (2 to 13 atoms): 12 to 147 s each on 4 vCPUs (AMD EPYC).", "vibrations by B3LYP-D4 in C-PCM water, in PySCF, 5 runs (2 to 13 atoms): 4 to 181 s each on 4 vCPUs (AMD EPYC)."]}